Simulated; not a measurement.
{"formula": "C3H16F7N", "space_group": "P6_3", "property": "band gap", "method": {"name": "HSE06, without phonons or spin–orbit coupling, but for the values that name the coupling", "program": "dft", "known_error": "In our tests on crystals of molecules or rare-gas atoms, HSE06's gap was 2 to 4.6 eV narrower than our G₀W₀'s and 3.8 narrower than one measured band gap, though 0.3 above one edge of absorption."}, "caution": "The crystal's structure or ground state is in some doubt; see the notes after the results.", "structure": {"cell": {"a": 9.689, "c": 5.627}, "sites": [["C", "6c", 0.1717, 0.5432, 0], ["H", "2b", "1/3", "2/3", 0.7379], ["H", "6c", 0.0101, 0.1378, 0.4197], ["H", "6c", 0.0853, 0.5696, 0.9214], ["H", "6c", 0.1508, 0.4272, 0.9426], ["H", "6c", 0.1684, 0.5486, 0.1927], ["H", "6c", 0.1903, 0.815, 0.5045], ["N", "2b", "1/3", "2/3", 0.92], ["F", "2a", 0, 0, 0.3419], ["F", "6c", 0.0164, 0.2386, 0.476], ["F", "6c", 0.1753, 0.7102, 0.5251]], "relaxed_in": "r²SCAN+rVV10", "starting_structure": "a calculated one from the Materials Project"}, "values": {"band_gap_eV": 9.47, "gap_type": "direct", "valence_top_at": "Γ", "conduction_bottom_at": "Γ", "least_direct_gap_eV": 9.47, "band_gap_with_spin_orbit_eV": 9.47}, "ground_state": {"method": "r²SCAN+rVV10", "program": "dft", "energy_above_hull_meV_per_atom": 53, "band_gap_eV": 8.14, "magnetic_order": "none"}, "notes_on_the_results": {"notes": ["Spin–orbit coupling doesn't change the gap in r²SCAN on this structure, and so is taken not to change HSE06's.", "The remaining notes are on the crystal's structure and ground state.", "The crystal's relaxation moved far from the starting structure."]}, "run_times": {"this_property": ["HSE06 single point with band energies (54 atoms, 16 k-points, bands at 3 k-points): 36 s on 16 vCPUs (AMD EPYC).", "r²SCAN single point (54 atoms, 36 k-points): 15 s on 4 vCPUs (AMD EPYC).", "r²SCAN single point (54 atoms, 112 k-points): 8 s on 16 vCPUs (AMD EPYC).", "r²SCAN single point with band energies, 2 runs (54 atoms, 36 k-points): 12 s (bands at 17 k-points) and 20 s (bands at 54 k-points) on 16 vCPUs (AMD EPYC).", "r²SCAN+SOC single point with band energies (54 atoms, 36 k-points, with a search for the band edges over many further k-points): 80 s on 16 vCPUs (AMD EPYC).", "Together these used 43 vCPU-minutes.", "Of these, the runs added for a study of the band edges with spin–orbit coupling (methods run: r²SCAN, r²SCAN+SOC) used 33 vCPU-minutes.", "A calculation may also rest on runs that weren't added for it."]}}